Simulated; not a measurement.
{"formula": "TeO2", "space_group": "Pbca", "property": "point defect", "of": {"defect": "Nb on Te's site"}, "method": {"name": "HSE06 supercell at one k-point, with the atoms held where r²SCAN+rVV10 left them after a search in PBEsol, and corrected for its size", "program": "VASP 6.6.1, with our DFT code for the band gap and the permittivities, and pydefect 0.10.1 for the correction", "known_error": "Twenty donors' levels were 0.13 eV from measured ones on average, but the eight deeper than 0.1 eV were 0.3 off and the worst 1.2."}, "notes": ["Charges from +1 to −1 were calculated, in a supercell of 96 atoms whose images lie 11.2 Å apart. There, at one mean-value k-point, away from Γ, VASP relaxed eleven defect structures with PBEsol, and then, with r²SCAN+rVV10, the best at each charge that the defect held. A relaxation stops, often at its first step in the second functional, once it is predicted to gain under 4 meV more in the first or 8 meV in the second, and that gain is counted. One that runs out of steps may have up to 50 meV left. The size correction (after Kumagai and Oba) uses a static permittivity of 8 to 23 by axis.", "Where Nb has a partly filled d or f shell, its levels are less sure, since its structures and spins are r²SCAN's, and a hybrid too can misplace such a shell.", "Only the nearest neighbours are listed, so longer bonds may be left out.", "The remaining notes are on the crystal's structure and ground state.", "A real form can lie above another if it is made at high pressure or temperature. DFT can also misrank two forms, as r²SCAN puts rutile above anatase, and hcp Co above bcc.", "The gap in r²SCAN+rVV10 is typically 20 to 30% too narrow, by our tests."], "caution": "Some of these results are doubtful; see the notes after them.", "structure": {"cell": {"a": 5.359, "b": 5.61, "c": 12.159}, "sites": [["Te", "8c", 0.0205, 0.123, 0.1177], ["O", "8c", 0.139, 0.1697, 0.9715], ["O", "8c", 0.2137, 0.0808, 0.6666]], "relaxed_in": "r²SCAN+rVV10", "starting_structure": "a measured one from the Crystallography Open Database"}, "values": {"host_band_gap_eV": 3.29, "stable_charges": [1, -1], "further_charges_may_be_stable": true, "transition_levels": [{"charges": "+1/-1", "above_valence_band_eV": 2.42, "below_conduction_band_eV": 0.88}]}, "ground_state": {"method": "r²SCAN+rVV10", "program": "our DFT code", "energy_above_hull_meV_per_atom": 7, "magnetic_order": "none"}, "notes_on_the_results": {"notes": ["VASP then ran HSE06 on three of the defect's structures and on the perfect cell, with the atoms held. Those are the states that were stable in r²SCAN or might become so, and the hybrid hasn't tested any other charge. The valence-band top is the perfect cell's highest level, moved by r²SCAN's step from its k-point to the true top, and the gap of 3.3 eV is HSE06's by our DFT code. These values leave out spin–orbit coupling, which narrows the ground state's gap by 0.07 eV.", "As the Fermi level rises through the gap, the defect's charge goes from +1 to −1. (+1/−1) lies 2.42 eV above the valence-band top and 0.88 eV below the conduction-band bottom. It takes more than one electron at once, but there the charge 0 lies 0.08 eV higher, so near that a negative U isn't shown.", "Counting from the valence-band top, the study from r²SCAN+rVV10's energies, in the same gap, has (+1/−1) at 2.28 eV.", "At a charge of +1, it has 5 O at 1.81 to 2.17 Å, where Te had 4 O at 1.91 to 2.15 Å, and lies 0.3 Å off the site. At a charge of −1, it has 5 O at 1.89 to 2.11 Å, where Te had 4 O at 1.91 to 2.15 Å, and lies 0.4 Å off the site, and one O atom has moved 1.4 Å off its site.", "At a charge of +1, HSE06 leaves a force of 1.0 eV/Å, net of any in the perfect cell, on an atom, so that state might gain up to some tenths of an eV by relaxing.", "HSE06 often makes so wide a gap too narrow, by a few tenths of an eV or, in the widest, by over 2 eV, so levels may lie further from one edge or both than is given, and one just inside the true gap may be missed.", "The remaining notes are on the crystal's structure and ground state.", "The crystal lies 7 meV per atom above another structure of this formula, a measured one (COD 1530871) in space group P4_32_12, whose strongest bonds, judged by their lengths, form a three-dimensional network."]}, "run_times": {"this_property": ["Our DFT code, r²SCAN single point, 2 runs (24 atoms): 9 s (24 k-points) and 24 s (100 k-points) on 4 vCPUs (AMD EPYC).", "Our DFT code, r²SCAN single point with band energies (24 atoms, 24 k-points, bands at 70 k-points): 13 s on 16 vCPUs (AMD EPYC).", "Our DFT code, r²SCAN single point with band energies, 2 runs (24 atoms): 12 s (24 k-points, bands at 12 k-points) and 24 s (64 k-points, bands at 4 k-points) on 4 vCPUs (AMD EPYC).", "Our DFT code, HSE06 single point with band energies (24 atoms, 24 k-points, bands at 1 k-point): 91 s on 16 vCPUs (AMD EPYC).", "Our DFT code, r²SCAN DFPT Γ-point phonons, permittivity and Born charges with their ground state (24 atoms, 48 k-points, further k-points of its own for the field's response): 84 s on 16 vCPUs (AMD EPYC).", "pydefect, finite-size charge corrections, 12 runs: 2 to 4 s each on 4 vCPUs (AMD EPYC), summing to 38 s.", "Its runs, timed or not, include those on the perfect crystal, and the semilocal search for the defect's structures."]}}